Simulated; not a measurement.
{"formula": "Ba4AuIn2", "space_group": "I4/mmm", "property": "plasma frequency and Fermi velocity", "method": {"name": "r²SCAN", "program": "The DFT code and BoltzTraP2 26.3.1", "known_error": "In our tests on 28 metals, its plasma frequencies missed the measured ones by 13% in the median and were mostly too high, most of all in the magnets Fe and FeSn, at 1.7 and 2.6 times the measured."}, "notes": ["BoltzTraP2 interpolated the bands from 3344 irreducible k-points. The sums over the Fermi surface are at 300 K, without spin–orbit coupling. The plasma frequency is Drude's, unscreened. All electrons are taken to have one mean free path λ, which isn't calculated. Correlations that make electrons heavier are left out.", "These are the figures of the magnetic order that is given, and can change much with that order."], "caution": "The crystal's structure or ground state is in some doubt; see the notes after the results.", "values": {"plasma_frequency_eV": 2.54, "rms_fermi_velocity_1e5_m_per_s": 3.87, "resistivity_times_mean_free_path_1e-16_ohm_m2": 32.1, "lowest_plasma_frequency_eV": 1.65, "highest_plasma_frequency_eV": 2.88, "resistivity_times_mean_free_path_along_best_axis_1e-16_ohm_m2": 25.1, "resistivity_times_mean_free_path_along_worst_axis_1e-16_ohm_m2": 72.4, "spin_polarisation_of_current_percent": -1}, "structure": {"cell": {"a": 5.702, "c": 17.366}, "sites": [["Ba", "8g", 0, 0.5, 0.1201], ["Au", "2a", 0, 0, 0], ["In", "4e", 0, 0, 0.2529]], "relaxed_in": "r²SCAN", "starting_structure": "a calculated one from the Alexandria database"}, "ground_state": {"method": "r²SCAN", "program": "dft", "energy_above_hull_meV_per_atom": 62, "magnetic_order": "ferromagnetic", "kind_of_order_is_decided_in_this_method": false}, "notes_on_the_results": {"notes": ["The plasma frequency is 2.88 eV in the ab plane and 1.65 along c, with a root mean square of 2.54.", "The resistivity times λ is 25.1 × 10⁻¹⁶ Ω m² in the ab plane and 72.4 along c, with a harmonic mean of 32.1.", "The mean plasma frequency is 1.78 eV for the majority spin and 1.80 eV for the minority spin, which add in squares. In these sums the two spins have 0.33 and 0.33 states per eV and atom, with root-mean-square velocities of 3.85 and 3.90 × 10⁵ m/s. With one relaxation time, the current's spin polarisation is 1%, in favour of the minority spin.", "The remaining notes are on the crystal's structure and ground state.", "The magnetic order is undecided, since a rougher run with opposed spins, which are slight within the atomic spheres, ended near or below parallel spins and wasn't followed up. DFT often gives a metal weak moments that the real one lacks, so this one's may not be real."]}, "run_times": {"this_property": ["r²SCAN single point with band energies, 14 runs (7 atoms, 288 k-points, spin-polarised): from 16 s (bands at 34 k-points) to 94 s (bands at 1,115 k-points) on 16 vCPUs (AMD EPYC), summing to 8.8 min.", "BoltzTraP2, band interpolation and Boltzmann transport, 5 runs (7 atoms, 11 bands): from 3 s (34 irreducible k-points) to 12 s (1,237 irreducible k-points) on 4 vCPUs (Intel Xeon), summing to 30 s.", "BoltzTraP2, band interpolation and Boltzmann transport (7 atoms, 11 bands, 3,344 irreducible k-points): 65 s on 32 vCPUs (AMD EPYC).", "Together these used 3.0 vCPU-hours."]}}